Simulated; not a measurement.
{"formula": "CoRhF6", "space_group": "P-1", "property": "magnetic ground state among collinear orders", "method": {"name": "r²SCAN+U (U = 2.3 eV on Co)", "program": "dft", "known_error": "On oxides and halides with a U in our tests, it told rightly whether a magnet has a net moment or is an antiferromagnet in 158 of 184, missed measured ordered moments by 0.3 μB on average, and gave an order to 10 of 11 that really have none. Its competing phases and elements may have used one too. Put on one zero, their energies agreed within 0.13 meV per atom in nine of ten, but about one magnetic run in fifty ended in another state."}, "notes": ["The moments are spins alone, and a site's is that within a sphere whose radius is about 0.4 of its atom's shortest bond. That holds only a third to three quarters of a 4d or 5d ion's spin.", "A label such as F2 counts that element's sites, in the structure's order.", "With a U, an order of the d orbitals can distort a crystal far more than it really does."], "caution": "Some of these results are doubtful; see the notes after them.", "structure": {"cell": {"a": 4.939, "b": 4.99, "c": 5.335, "alpha": 62.79, "beta": 62.55, "gamma": 60.72}, "sites": [["Co", "1a", 0, 0, 0], ["Rh", "1h", 0.5, 0.5, 0.5], ["F", "2i", 0.1134, 0.7377, 0.7444], ["F", "2i", 0.2597, 0.5972, 0.2551], ["F", "2i", 0.3981, 0.1069, 0.7483]], "relaxed_in": "r²SCAN+U (U = 2.3 eV on Co)", "starting_structure": "a calculated one from the Open Quantum Materials Database"}, "values": {"magnetic_order": "antiferromagnetic", "kind_of_order_is_decided_in_this_method": false, "net_moment_μB_per_formula_unit": 0.0, "site_moments_μB": {"Co": [2.65, -2.65], "Rh": [0.53, -0.53], "F2": [0.09, -0.09]}, "list_of_orders": [{"order": "parallel spins", "energy_meV_per_magnetic_atom": 0}, {"order": "spins opposed in 1/6 of the Co–Rh pairs at 3.67 Å and half of the Co–Co pairs at 4.92 Å", "energy_meV_per_magnetic_atom": 1.8}, {"order": "spins opposed in 1/3 of the Co–Rh pairs at 3.67 Å and all of the Co–Co pairs at 4.92 Å", "energy_meV_per_magnetic_atom": 2.8}, {"order": "the ground state's order (spins opposed in 1/3 of the Co–Rh pairs at 3.67 Å and none of the Co–Co pairs at 4.92 Å)", "energy_meV_per_magnetic_atom": 8.8}, {"order": "Co opposed to Rh (spins opposed in all of the Co–Rh pairs at 3.67 Å and none of the Co–Co pairs at 4.92 Å)", "energy_meV_per_magnetic_atom": 24}]}, "ground_state": {"method": "r²SCAN+U", "program": "dft", "energy_above_hull_meV_per_atom": 0}, "notes_on_the_results": {"notes": ["The lowest orders lie so close that the rougher and the final runs rank them differently, so the kind of order isn't decided.", "By their coarse meshes of k-points, the list's energies can be several meV off.", "The crystal's relaxation began in space group R-3 with 8 atoms in the primitive cell, and didn't keep that symmetry.", "Spins are opposed in 1/3 of the Co–Rh pairs at 3.66 Å and in none of the Co–Co pairs at 4.94 Å. The spins form alternating (011) layers, 3.7 Å apart.", "This is the lowest state found from 15 collinear starts. The list's distances and energies, per Co or Rh atom, are from rougher runs with fewer k-points, on the structure relaxed from parallel spins. With the two compared states relaxed and with the full k-points, this state lies 1.9 meV per Co or Rh atom below parallel spins. The list leaves out further states, from +10.0 up.", "The electrons with a U may settle in several states, and this is the lowest that a search found in this cell. The orbitals with a U have less symmetry than the starting structure, and the atoms were free to follow.", "The crystal has moments on Rh, which has no U, and in our tests on such compounds so narrow a gap in r²SCAN+U was typically a seventh of HSE06's.", "The ground state leaves out spin–orbit coupling, which is strong on Rh, and can change or remove the moments, and with them the order and any gap."]}}